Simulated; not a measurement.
{"formula": "SrLaPd2P2", "space_group": "P6_3/mmc", "property": "plasma frequency and Fermi velocity", "method": {"name": "r²SCAN", "program": "The DFT code and BoltzTraP2 26.3.1", "known_error": "In our tests on 28 metals, its plasma frequencies missed the measured ones by 13% in the median and were mostly too high, most of all in the magnets Fe and FeSn, at 1.7 and 2.6 times the measured."}, "notes": ["BoltzTraP2 interpolated the bands from 208 irreducible k-points. The sums over the Fermi surface are at 300 K, without spin–orbit coupling. The plasma frequency is Drude's, unscreened. All electrons are taken to have one mean free path λ, which isn't calculated. Correlations that make electrons heavier are left out."], "structure": {"cell": {"a": 4.203, "c": 16.958}, "sites": [["Sr", "2a", 0, 0, 0], ["La", "2b", 0, 0, 0.25], ["Pd", "4f", "1/3", "2/3", 0.1281], ["P", "4f", "1/3", "2/3", 0.6292]], "relaxed_in": "r²SCAN", "starting_structure": "a calculated one, made by putting other elements into a structure from the Materials Project or the Crystallography Open Database and relaxing it with the learned potential PET-OMat"}, "values": {"plasma_frequency_eV": 3.73, "rms_fermi_velocity_1e5_m_per_s": 7.26, "resistivity_times_mean_free_path_1e-16_ohm_m2": 26.3, "lowest_plasma_frequency_eV": 0.53, "highest_plasma_frequency_eV": 4.55, "resistivity_times_mean_free_path_along_best_axis_1e-16_ohm_m2": 17.7, "resistivity_times_mean_free_path_along_worst_axis_1e-16_ohm_m2": null}, "ground_state": {"method": "r²SCAN", "program": "dft", "energy_above_hull_meV_per_atom": 9, "magnetic_order": "none"}, "notes_on_the_results": {"notes": ["The plasma frequency is 4.55 eV in the ab plane and 0.53 along c, with a root mean square of 3.73. On their own k-mesh, these sums have 0.22 states per eV and atom at the Fermi level.", "The resistivity times λ is 17.7 × 10⁻¹⁶ Ω m² in the ab plane and 1300 along c, with a harmonic mean of 26.3. A product of over 999 isn't given as a value, since it is only rough, and the k-mesh's noise can make it far too low.", "The remaining notes are on the crystal's structure and ground state.", "The crystal lies 9 meV per atom above another structure of this formula, one from Alexandria in space group P-3m1."]}, "run_times": {"this_property": ["r²SCAN single point with band energies (12 atoms, 300 k-points, bands at 32 k-points): 31 s on 4 vCPUs (Intel Xeon).", "r²SCAN single point with band energies, 4 runs (12 atoms, 300 k-points): from 9 s (bands at 208 k-points) to 47 s (bands at 320 k-points) on 16 vCPUs, summing to 1.7 min.", "BoltzTraP2, band interpolation and Boltzmann transport, 3 runs (12 atoms, 8 bands): from 5 s (32 irreducible k-points) to 6 s (90 irreducible k-points) on 4 vCPUs (AMD EPYC), summing to 16 s.", "Together these used 31 vCPU-minutes."]}}